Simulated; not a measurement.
{"formula": "Ba4PdTaO8", "space_group": "Cmmm", "property": "surface energy and band edges", "of": {"face": "(1 1 1)", "termination": "O, with 2 Ba at 0.48 Å beneath it as cut"}, "method": {"name": "r²SCAN on a slab, with HSE06 for the band edges that are marked so", "program": "dft"}, "notes": ["The cut parts a slightly buckled plane of atoms, and a face that ends in the whole plane can have very different values.", "The cut breaks 28.0 Ba–O (2.80 to 2.93 Å) and 3.5 Pd–O (2.16 Å) bonds per nm², for the two new faces together.", "The slab is bare and stoichiometric. A learned potential (PET-OMat) chose its cut and starting positions, from which r²SCAN relaxed it, with its middle held.", "The values leave out spin–orbit coupling.", "The remaining notes are on the crystal's structure and ground state.", "r²SCAN can choose the wrong magnetic order, or give one to a crystal that really has none."], "caution": "Some of these results are doubtful; see the notes after them.", "structure": {"cell": {"a": 5.856, "b": 13.178, "c": 5.847}, "sites": [["Ba", "4i", 0, 0.3546, 0], ["Ba", "4j", 0, 0.1434, 0.5], ["Pd", "2a", 0, 0, 0], ["Ta", "2c", 0.5, 0, 0.5], ["O", "4i", 0, 0.1561, 0], ["O", "4j", 0, 0.3468, 0.5], ["O", "8o", 0.2615, 0, 0.2614]], "relaxed_in": "r²SCAN", "starting_structure": "a calculated one, made by putting other elements into a structure from the Materials Project or the Crystallography Open Database and relaxing it with the learned potential PET-OMat", "slab": {"atoms": 140, "thickness_A": 19.7, "surface_cell": {"a": 9.28, "b": 12.44, "gamma": 98.2}}}, "values": {"surface_energy_J_per_m2": null, "ionisation_energy_eV": null, "electron_affinity_eV": null}, "ground_state": {"method": "r²SCAN", "program": "dft", "energy_above_hull_meV_per_atom": 11, "magnetic_order": "antiferromagnetic"}, "notes_on_the_results": {"notes": ["The slab, or the cell that it's set against, may not have kept the crystal's state of spins and orbitals, since the slab has under a quarter of that cell's gap. So its figures are unreliable, and none is given as a value.", "The remaining notes are on the crystal's structure and ground state.", "Without a U, the gap in r²SCAN of a compound with moments on an open d shell can be several times too narrow."], "on_the_method": {"known_error": "None applies, since it gives no value."}}, "run_times": {"this_property": ["The learned potential PET-OMat, first guess at the structure, which DFT may not use (28 atoms): 13 s on 4 vCPUs (Intel Xeon).", "The learned potential PET-OMat, screening and relaxations of candidate slabs, 4 runs: from 78 s (at most 96 atoms, 1 face) to 8.7 min (at most 200 atoms, 6 faces) on 16 vCPUs, summing to 18 min.", "r²SCAN relaxation in a fixed cell (56 atoms, 8 k-points, spin-polarised, cell with vacuum, 5 steps): 63 s on 16 vCPUs (AMD EPYC).", "r²SCAN single point, 2 runs (spin-polarised): 57 s (28 atoms, 90 k-points) and 3.4 min (56 atoms, 15 k-points, cell with vacuum) on 4 vCPUs (Intel Xeon).", "r²SCAN relaxation in a fixed cell, 9 runs (spin-polarised, cell with vacuum): from 1.8 min (84 atoms, 6 k-points, 7 steps) to 12 min (140 atoms, 12 k-points, 7 steps) on 16 vCPUs (AMD EPYC), summing to 37 min.", "r²SCAN single point, 11 runs (spin-polarised): from 34 s (56 atoms, 6 k-points, cell with vacuum) to 14 min (140 atoms, 30 k-points, cell with vacuum) on 16 vCPUs (AMD EPYC), summing to 30 min.", "r²SCAN single point with band energies, 4 runs (spin-polarised): from 9 s (28 atoms, 18 k-points, bands at 1 k-point) to 4.6 min (112 atoms, 12 k-points, bands at 14 k-points, cell with vacuum) on 16 vCPUs (AMD EPYC), summing to 7.0 min.", "HSE06 single point with band energies (28 atoms, 18 k-points, bands at 9 k-points, spin-polarised): 52 s on 16 vCPUs (AMD EPYC).", "HSE06 single point, 3 runs (6 k-points, spin-polarised, cell with vacuum): from 4.9 min (56 atoms) to 19 min (84 atoms) on 16 vCPUs (AMD EPYC), summing to 33 min.", "Together these used 34 vCPU-hours.", "These runs were for 3 cuts of its faces together."]}}